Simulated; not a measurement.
{"formula": "Na2NiRh2Se6", "space_group": "C2/m", "property": "refractive index and optical absorption", "method": {"name": "r²SCAN by independent particles, moved to HSE06's gap, without excitons, local fields, phonons or spin–orbit coupling", "program": "dft", "known_error": "In our tests on 54 crystals with direct gaps over 1.2 eV, it missed the refractive index measured below the gap by 3% on average, while Abbe numbers were about a quarter too high, and absorption near the edge was often only half the measured."}, "notes": ["The onsets share the error of HSE06's gap. In our tests on eight compounds of Cr, Fe, Co or Ni without moments, HSE06's gap was always wider than the measured one, by 0.5 to 2.3 eV, about as much as it lay above plain r²SCAN's.", "Coordinates of k are in the reciprocal axes of the conventional cell."], "caution": "Some of these results are doubtful; see the notes after them.", "structure": {"cell": {"a": 6.38, "b": 11.047, "c": 7.084, "beta": 107.7}, "sites": [["Na", "4g", 0, 0.167, 0], ["Ni", "2c", 0, 0, 0.5], ["Rh", "4h", 0, 0.3322, 0.5], ["Se", "4i", 0.2599, 0, 0.3125], ["Se", "8j", 0.225, 0.1619, 0.6859]], "relaxed_in": "r²SCAN", "starting_structure": "a calculated one from the Alexandria database"}, "values": {"refractive_index_at_long_wavelengths": 3.73, "electronic_permittivity": 13.9, "refractive_index_at_589_nm": 3.06, "refractive_index_at_589_nm_by_polarisation": {"along b": 2.98, "nearly perpendicular to the ab plane": 2.65, "at 4° from a": 3.56}, "birefringence_at_long_wavelengths": 1.037, "birefringence_at_589_nm": 0.91, "abbe_number": null, "onset_of_direct_absorption_at_1_per_μm_eV": 1.12, "onset_above_band_gap_eV": 0.29, "onset_of_direct_absorption_at_10_per_μm_eV": 1.25, "direct_absorption_at_589_nm_per_μm": 23, "efficiency_of_an_ideal_solar_cell_0.5_μm_thick_by_direct_absorption_percent": 21.6}, "ground_state": {"method": "r²SCAN", "program": "dft", "energy_above_hull_meV_per_atom": 20, "magnetic_order": "none"}, "notes_on_the_results": {"notes": ["Every transition is moved up by 0.42 eV, which makes the least direct gap 1.09 eV, as in HSE06. The band gap in HSE06 is 0.82 eV, and without phonons nothing is absorbed between the two.", "The transition across r²SCAN's least direct gap, at a point near k = (0.12, 0, 0.28), is forbidden or nearly so: its Kane energy 2|p|²/m is under 0.01 eV. The first transition at that point whose mean Kane energy is 1 eV or more lies 1.97 eV higher.", "The polarisations' onsets lie close together: their spread, from where one reaches 1 per μm to where all do, is 0.04 eV.", "Up to 8 eV, the mean ε₂, smoothed by 0.1 eV, has peaks of 16 at 1.6 eV, 15 at 3.2 eV and 6.2 at 5.9 eV.", "Light of 589 nm lies above the direct gap, so the index there is the real part of a complex one, which we haven't tested and which can change fast with the wavelength. The mean index rises by 0.1932 from 656 to 486 nm, for an Abbe number of 10.9, which doesn't count, since the crystal absorbs at or near those wavelengths.", "Sunlight (AM1.5G) offers 53.0 mA/cm² above the band gap of 0.82 eV, of which a film 500 nm thick on a mirror, with no reflection at its front, absorbs 43.9 by direct transitions. With only the radiative loss of a perfect absorber with that gap, a film's efficiency would be 21.6%.", "Spin–orbit coupling, which is left out, narrows the least direct gap by 0.14 eV, and may move the onsets by as much.", "The remaining notes are on the crystal's structure and ground state.", "In r²SCAN, a gap as narrow as this crystal's is often half the real one, or less."]}, "run_times": {"this_property": ["HSE06 single point with band energies (11 atoms, 63 k-points, bands at 11 k-points): 1.8 min on 16 vCPUs (Intel Xeon).", "HSE06 single point (11 atoms, 63 k-points): 40 s on 16 vCPUs (Intel Xeon).", "r²SCAN single point with independent-particle optics (11 atoms, 180 k-points, 144 bands, k·p interpolation between the k-points): 3.3 min on 4 vCPUs (Intel Xeon).", "r²SCAN single point with independent-particle optics (11 atoms, 180 k-points, 1 k-point for the optics, 32 empty bands): 65 s on 4 vCPUs (Intel Xeon).", "Together these used 57 vCPU-minutes."]}}